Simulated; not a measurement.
{"formula": "Na2MgUSe4", "space_group": "P2/m", "property": "relaxed structure and formation energy", "method": {"name": "r²SCAN+rVV10", "program": "dft", "known_error": "On compounds of Pa to Cm in our tests, with or without rVV10, it missed over 50 measured formation enthalpies by 0.07 to 0.08 eV per atom and 147 volumes by 2.2% on average. Its competing phases and elements may have used any of our builds. Put on one zero, their energies agreed within 0.13 meV per atom in nine of ten, but about one magnetic run in fifty ended in another state."}, "notes": ["A learned potential took the relaxation's first steps, and DFT finished it. No distortion of lower symmetry was looked for, except any that an order of spins or orbitals brings, so the crystal may be unstable against one.", "In our tests the cohesive energies of Th to Cm missed by up to 1 eV per atom.", "A label such as Na1 counts that element's sites, in the structure's order.", "The formation energy is relative to bcc Na, hcp Mg, α-U and trigonal Se.", "Our list of phases has no other structure of this formula, so none was compared.", "A partly filled 5f shell has several states in r²SCAN, and a calculation can end in one that is up to 0.1 eV per atom above the lowest, with another gap and another ranking of the magnetic orders.", "The moments on uranium are the spins alone, without the orbital moment, which opposes the spin and is usually as large or larger. The real moments on uranium, and their order, may be quite different, or they may vanish.", "Uranium has no stable isotope, so this crystal is radioactive.", "r²SCAN+rVV10 can choose the wrong magnetic order, or give one to a crystal that really has none."], "caution": "Some of these results are doubtful; see the notes after them.", "values": {"formation_energy_eV_per_atom": -1.501, "energy_above_hull_meV_per_atom": 16, "cohesive_energy_eV_per_atom": 4.11, "band_gap_eV": 0.45, "gap_is_direct": false, "least_direct_gap_eV": 0.6, "density_g_per_cm3": 5.33, "volume_Å3_per_atom": 24.32, "magnetic_order": "ferromagnetic", "kind_of_order_is_decided_in_this_method": false, "net_moment_μB_per_formula_unit": 2.0, "dimensions_of_bonding": 3, "is_polar": false, "nearest_neighbours_Å": {"Mg–Se": 2.78, "U–Se": 2.79, "Na–Se": 2.96}, "neighbours": {"Na1": "6 Se (4 at 2.96 and 2 at 2.97 Å) [NaSe₆ octahedron, angles 84 to 96°]", "Na2": "6 Se (2 at 2.97 and 4 at 3.03 Å) [NaSe₆ octahedron, angles 85 to 95°]", "Mg": "6 Se (2 at 2.78 and 4 at 2.80 Å) [MgSe₆ octahedron, angles 85 to 95°]", "U": "6 Se (2 at 2.79 and 4 at 2.86 Å) [USe₆ octahedron]", "Se1": "1 U at 2.79 Å, 2 Mg at 2.80 Å and 3 Na (1 at 2.97 and 2 at 3.03 Å)", "Se2": "1 Mg at 2.78 Å, 2 U at 2.86 Å and 3 Na (2 at 2.96 and 1 at 2.97 Å)"}, "lowest_mixture_of_other_formulas": [{"formula": "Na2USe3", "space_group": "C2/m", "share_of_atoms": 0.75, "formation_energy_eV_per_atom": -1.532, "structure_is_by_analogy": true}, {"formula": "MgSe", "space_group": "Fm-3m", "share_of_atoms": 0.25, "formation_energy_eV_per_atom": -1.473, "structure_is_from": "the Materials Project"}], "energy_above_that_mixture_meV_per_atom": 16}, "structure": {"cell": {"a": 6.901, "b": 4.113, "c": 7.242, "beta": 108.83}, "sites": [["Na", "1a", 0, 0, 0], ["Na", "1e", 0.5, 0.5, 0], ["Mg", "1f", 0, 0.5, 0.5], ["U", "1g", 0.5, 0, 0.5], ["Se", "2m", 0.2379, 0, 0.7228], ["Se", "2n", 0.2503, 0.5, 0.2662]], "relaxed_in": "r²SCAN+rVV10", "before_relaxation": {"source": "a calculated one from the Alexandria database", "space_group": "P2/m", "cell": {"a": 6.987, "b": 4.105, "c": 7.377, "beta": 108.67}, "sites": [["Na", "1a", 0, 0, 0], ["Na", "1e", 0.5, 0.5, 0], ["Mg", "1f", 0, 0.5, 0.5], ["U", "1g", 0.5, 0, 0.5], ["Se", "2m", 0.2362, 0, 0.7185], ["Se", "2n", 0.2551, 0.5, 0.2701]]}}, "notes_on_the_results": {"notes": ["The hull is built from a list of measured and predicted phases of these elements, in the same method. Most of those were relaxed by a learned potential and then loosely by DFT, which in a few left the potential's cell as it was. Where a further search of such a phase's structure and magnetic order ended lower and lowers the hull, that result counts.", "Through its 6 Se, Na1 shares edges with 6 Na, 4 Mg and 2 U, and corners with 6 U. Through its 6 Se, Na2 shares edges with 6 Na, 2 Mg and 4 U, and corners with 6 Mg. Through its 6 Se, Mg shares edges with 6 Na, 2 Mg and 4 U, and corners with 6 Na. Through its 6 Se, U shares edges with 6 Na, 4 Mg and 2 U, and corners with 6 Na.", "The magnetic order is undecided, since the states that were compared may fill their orbitals differently.", "The band gap is indirect, from Γ to the zone-boundary point k = (0, 0.5, 0.5). Both edges of the gap belong to the majority spin. The least direct gap within one spin lies at the zone-boundary point k = (0.5, 0, −0.5). r²SCAN puts the filled 5f levels of uranium too high and the empty ones too low, so the real gap may be much wider than r²SCAN's. Here k is in the reciprocal axes of the conventional cell.", "Its bands and formation energy have no values with spin–orbit coupling, since the further runs for that didn't find the crystal's gap again, even without the coupling. Those runs have no gap, with the coupling or without it."]}, "run_times": {"relaxation_and_ground_state": ["The learned potential PET-OMat, first guess at the structure, which DFT may not use (8 atoms): 10 s on 4 vCPUs (AMD EPYC).", "r²SCAN+rVV10 single point, 5 runs (8 atoms): from 14 s (96 k-points, light settings) to 46 s (112 k-points, spin-polarised, light settings) on 4 vCPUs (Intel Xeon), summing to 2.9 min.", "r²SCAN+rVV10 single point, 8 runs (spin-polarised): from 13 s (16 atoms, 48 k-points, light settings) to 39 s (8 atoms, 256 k-points) on 16 vCPUs (Intel Xeon), summing to 3.2 min.", "r²SCAN+rVV10 relaxation, 3 runs (spin-polarised): from 3.7 min to 8.9 min (both of those: 16 atoms, 60 k-points, 4 steps) on 16 vCPUs (Intel Xeon), summing to 17 min.", "r²SCAN+rVV10 single point, 5 runs (16 atoms, spin-polarised): from 24 s (56 k-points, light settings) to 5.2 min (105 k-points) on 16 vCPUs (Intel Xeon), summing to 11 min.", "r²SCAN+rVV10 single point with band energies, 2 runs (8 atoms, 210 k-points, spin-polarised): 27 s (bands at 49 k-points) and 32 s (bands at 194 k-points) on 16 vCPUs (Intel Xeon).", "r²SCAN+rVV10 single point with band energies (8 atoms, 54 k-points, bands at 19 k-points, spin-polarised): 42 s on 4 vCPUs (Intel Xeon).", "r²SCAN+rVV10+SOC single point with band energies (8 atoms, 54 k-points, bands at 19 k-points): 25 s on 16 vCPUs (Intel Xeon).", "Together these used 9.0 vCPU-hours."]}}